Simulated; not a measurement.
{"formula": "CdIn5Ga4", "space_group": "P4/mmm", "property": "Bader charges", "method": {"name": "r²SCAN, with Bader's analysis of the density", "program": "our DFT code", "known_error": "In our tests on over 100 crystals, our DFT code's and VASP's mean charges of an element differed by 0.01 e in the median, and by about 0.3 e at most, in perchlorates, where our DFT code's match a calculation with all the electrons."}, "notes": ["Sites are numbered by element in the order of the structure's list, and are given only where an element's atoms differ by 0.05 e or more.", "A Bader charge is not an oxidation state: in a salt it's usually smaller, and in an alloy it also counts how the atoms share the space.", "Our own script averages the atoms' charges, and gives any maximum of the density on a bond between two like atoms of a non-metal or metalloid to those atoms.", "Electrons between the atoms, as in an electride, count as an atom's unless the density has a maximum there."], "structure": {"cell": {"a": 3.233, "c": 21.534}, "sites": [["Cd", "1a", 0, 0, 0], ["In", "1d", 0.5, 0.5, 0.5], ["In", "2h", 0.5, 0.5, 0.1073], ["In", "2h", 0.5, 0.5, 0.3038], ["Ga", "2g", 0, 0, 0.2051], ["Ga", "2g", 0, 0, 0.4021]], "relaxed_in": "r²SCAN", "starting_structure": "a calculated one from the Alexandria database"}, "values": {"mean_charges_e": {"Cd": 0.0, "In": 0.09, "Ga": -0.11}, "charges_of_unlike_sites_e": {"In1": 0.12, "In2": 0.05, "In3": 0.12}, "mean_basin_volumes_Å3": {"Cd": 23.2, "In": 23.6, "Ga": 21.0}}, "ground_state": {"method": "r²SCAN", "program": "our DFT code", "energy_above_hull_meV_per_atom": 98, "magnetic_order": "none"}, "run_times": {"this_property": ["Our DFT code, r²SCAN single point with Bader charges (10 atoms, 484 k-points): 24 s on 4 vCPUs (AMD EPYC)."]}}